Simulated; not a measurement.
{"formula": "Nd3Si2S8Br", "space_group": "C2/c", "property": "orbital make-up of the electronic states", "method": {"name": "r²SCAN, with Löwdin's projections of the states", "program": "our DFT code", "known_error": "In our tests on 61 crystals, our DFT code and VASP agreed within 0.05 eV on a centre and 1 point on a share nine times in ten, but another choice of orbitals often changes a share by 10 to 60% of itself, and typically moves a centre by 0.1 eV, or by 0.3 for an early metal's d and 0.7 for a metal's p."}, "notes": ["Our DFT code projects the states on free atoms' orbitals, made orthogonal by Löwdin's method, and our own script averages over energy, so counts and shares are approximate.", "A shell's centre is the mean energy of the middle 80% of its filled states, over all its element's atoms, and its marks are the means around their 10% and 90% points. Its count includes its share of the bonds, so a formally empty shell has one too.", "Energies are from the valence-band top, and states are counted down to −17 eV. A shell may have gaps between its marks, so its centre is a mean and needn't be a level. Weight in a distant band can pull a mark far out, and the centre too.", "The shares of the highest filled and the lowest empty state are means over any states that are degenerate with them. Those within 0.3 eV can differ, since a flatter band nearby can outweigh that state.", "The rest of the states lies in shells that aren't named, such as most elements' outer s, or in no orbital, as between the atoms. Most metals' empty p shells aren't projected on, so their neighbours' counts and shares take in part of that weight.", "The d shell of Nd is wide enough to take in part of the neighbours' states, so its weight in the filled states can be too high.", "These states are calculated without spin–orbit coupling, which would split Br 4p.", "The remaining notes are on the crystal's structure and ground state.", "Nd is calculated as trivalent, with its 4f electrons held in the core, so their moment and levels are left out. Its PAW file is pslibrary's, regenerated with an added f projector that was set by agreement with VASP.", "The gap in r²SCAN is usually too narrow, but the 4f levels that are left out, above all Pr's and Tb's, can really lie inside a wide gap, and make the real one narrower still."], "structure": {"cell": {"a": 15.751, "b": 7.724, "c": 10.954, "beta": 97.38}, "sites": [["Nd", "4e", 0, 0.1098, 0.25], ["Nd", "8f", 0.1959, 0.3782, 0.6844], ["Si", "8f", 0.1599, 0.0343, 0.0299], ["S", "8f", 0.0666, 0.1566, 0.5485], ["S", "8f", 0.1454, 0.2485, 0.1446], ["S", "8f", 0.1483, 0.0944, 0.8403], ["S", "8f", 0.2165, 0.4289, 0.4151], ["Br", "4e", 0, 0.5053, 0.25]], "relaxed_in": "r²SCAN", "starting_structure": "a measured one from the Crystallography Open Database"}, "values": {"filled_shells": {"Nd 5d": {"electrons_per_atom": 1.7, "centre_eV": null, "lower_mark_eV": null, "upper_mark_eV": -0.6}, "Si 3p": {"electrons_per_atom": 2.2, "centre_eV": null, "lower_mark_eV": null, "upper_mark_eV": -2.6}, "S 3p": {"electrons_per_atom": 4.7, "centre_eV": -2.07, "lower_mark_eV": null, "upper_mark_eV": -0.4}, "Br 4p": {"electrons_per_atom": 5.5, "centre_eV": -1.52, "lower_mark_eV": -2.8, "upper_mark_eV": -0.5}}, "shares_within_0.3_eV_of_the_valence_band_top_percent": {"S 3p": 86, "Br 4p": 6, "Nd 5d": 5, "the rest": 3}, "shares_within_0.3_eV_of_the_conduction_band_bottom_percent": {"Nd 5d": 65, "S 3p": 8, "Si 3p": 4, "Br 4p": 1, "the rest": 22}, "shares_of_the_highest_filled_state_percent": {"S 3p": 84, "Br 4p": 10, "Nd 5d": 3, "the rest": 3}, "shares_of_the_lowest_empty_state_percent": {"Nd 5d": 68, "S 3p": 6, "Si 3p": 5, "the rest": 21}}, "ground_state": {"method": "r²SCAN", "program": "our DFT code", "energy_above_hull_meV_per_atom": 0, "magnetic_order_without_4f_moments": "none"}, "notes_on_the_results": {"notes": ["Part of Nd 5d lies far down, among the s bands, which pull its lower mark down to −11.0 eV, and can pull its centre too, which comes out at −2.95 eV, so neither is given as a value.", "Part of Si 3p lies far down, among the s bands, which pull its lower mark down to −12.2 eV, and can pull its centre too, which comes out at −6.69 eV, so neither is given as a value.", "Part of S 3p lies far down, among the s bands, which pull its lower mark down to −4.7 eV, so that isn't given as a value."]}, "run_times": {"this_property": ["Our DFT code, r²SCAN single point with density of states (28 atoms, 48 k-points, 320-point k-mesh for the density of states): 80 s on 16 vCPUs (AMD EPYC)."]}}